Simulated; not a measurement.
{"material": "amorphous SiO₂/largely crystalline HfO₂ with an oxide layer of 50% Ce and 50% W", "family": "dipole layers between amorphous silica and largely crystalline hafnia", "design": {"dopant": "Ce", "codopant": "W", "share": 50}, "added_cations_1e14_per_cm2": {"Ce": 3.63, "W": 3.63}, "method": "Learned potentials made this structure. NEP89 quenched the two films, and PET-MAD relaxed them, and then, with every mass set to 25 u, melted the middle of the stack at 5000 K, held it at 3200 K for 4.5 ps, cooled it to 1400 K in 9 ps and then to 100 K, and relaxed it. r²SCAN at 500 eV (PAW, Γ point, dipole correction) then relaxed it for up to 12 steps, towards 0.12 eV/Å. Atoms tagged 0 stayed where the potentials put them, and those tagged 2 moved as one body. The undoped stacks' and crystalline oxides' values were calculated beforehand in the DFT code, with the same PAW files. A threshold shift is the vacuum step of a blank, which is the same stack with a layer of HfO₂, less this stack's.", "check_against_measurements": "This method missed its check: for six elements, differences between mean shifts were 0.32 V off, where 0.25 was allowed and predicting no change gives 0.44. That supports a large change's direction, and not its size. The other quantities are unchecked. No measured shift was compared for Ce. No measured shift was compared for W.", "limits": "There is no silicon channel, gate metal or fixed charge, and the layer was put at the interface by hand. The potentials have no explicit long-range electrostatics. PET-MAD's energies favour large dipoles more than r²SCAN's do, so it probably exaggerates differences between layers. The slab's free faces can set its gap. The melt's height is fixed by an assumed volume for each oxide, which the added thickness mostly repeats.", "note": "This is one small glass. Its step scatters from glass to glass by 0.6 to 1.2 V, depending on the layer, so only the mean of many is a prediction. A state's shares are as the DFT code divides it among the atoms, and another division would give other shares.", "zero_of_the_shifts": "The blank only adds HfO₂ to HfO₂, which should shift nothing, yet its vacuum step lies 0.26 ± 0.05 V from that of the stack with no layer, for an unknown cause. So the zero of these shifts is unsure by about that much, and those from the blank were mostly more negative than the measured ones.", "threshold_shift_of_all_cells_V": {"mean": -0.465, "standard_error": 0.059, "cells": 124, "mean_from_the_stack_with_no_layer": -0.196}, "left_out_of_the_mean_because": "the gap was under 0.2 eV", "r2SCAN": {"vacuum_step_hafnia_less_silica_eV": -0.142, "slab_gap_eV": 0.06, "highest_filled_state_shares": {"O": 0.95, "Si": 0.0, "Hf": 0.05, "Ce": 0.0, "W": 0.0}, "lowest_empty_state_shares": {"O": 0.03, "Si": 0.0, "Hf": 0.0, "Ce": 0.97, "W": 0.0}, "threshold_shift_V": -0.606, "largest_force_left_eV_per_angstrom": 0.104, "dopants": {"Ce": {"effective_coordination_number": 5.29, "oxygen_bond_angstrom": 2.263, "share_of_its_oxygens_on_Si": 0.43, "share_of_its_oxygens_on_Hf": 0.24}, "W": {"effective_coordination_number": 4.64, "oxygen_bond_angstrom": 1.846, "share_of_its_oxygens_on_Si": 0.1, "share_of_its_oxygens_on_Hf": 0.57}}, "Si_O_Si_bridges": 44, "oxygens_on_one_Si": 8, "O_O_bonds": 0}, "structure_from_the_learned_potentials": {"cell_angstrom": [10.5, 10.5, 30.0], "elements": "O Si Si O Si Si O O O O O O O O Si Si O Si O O Si O Si O O O O O O O O O Si Si Si Si O Si O O O O O O O O O Si Si Si O O Si O Si Si Si O O Si O Si O O O O O O O O Si O O O O Hf O Hf Hf O O Hf O O Hf O O O O O O O O O Hf O O O O Hf Hf O Hf Hf Hf O O Hf O Hf O O Hf Hf Hf O Hf O Hf Hf O Hf O O O O O O O O O O O O Hf O O Hf O O Hf Hf O O Ce O O W O O Ce O O O O Ce O O O W O W Ce O O O W O O O O O", "tags": "0011110101001001111010101000011110000011100111111000010001011110000010012121122121112112222211121212122112222122222112121111111221211112222112121111111111111111111111111111", "positions_angstrom": [[3.792, 8.636, 7.61], [7.759, 6.128, 5.877], [9.853, 1.204, 9.414], [6.055, 9.387, 12.174], [0.164, 8.681, 8.937], [2.356, 9.325, 10.955], [2.529, 9.743, 5.681], [4.255, 4.993, 9.805], [0.84, 8.974, 7.484], [9.686, 7.385, 8.931], [9.82, 1.981, 8.012], [0.315, 0.647, 5.992], [1.366, 8.451, 10.016], [5.934, 2.507, 5.586], [5.158, 8.145, 8.351], [5.968, 0.48, 11.791], [8.465, 3.612, 12.014], [3.168, 1.199, 9.035], [4.611, 1.037, 12.43], [5.305, 6.587, 7.969], [0.601, 1.932, 13.531], [7.894, 6.068, 7.488], [5.355, 4.181, 10.702], [7.062, 10.428, 5.541], [6.026, 2.948, 9.861], [6.581, 5.103, 5.429], [7.075, 1.338, 7.739], [5.059, 8.904, 5.304], [7.426, 7.683, 5.468], [5.25, 8.243, 9.936], [3.477, 8.453, 11.739], [6.136, 0.443, 10.178], [8.188, 4.962, 11.153], [0.003, 4.905, 6.016], [1.467, 10.311, 6.766], [2.9, 5.617, 5.81], [6.392, 8.9, 7.609], [5.436, 4.038, 5.894], [4.733, 3.791, 12.134], [5.69, 6.997, 12.376], [8.556, 1.612, 10.288], [0.161, 3.307, 5.863], [8.515, 2.015, 5.69], [6.629, 5.166, 10.886], [1.448, 9.973, 12.148], [0.571, 1.787, 10.277], [2.876, 2.557, 9.935], [8.506, 2.002, 11.86], [6.065, 1.566, 9.011], [7.073, 1.446, 6.12], [10.377, 5.223, 7.615], [4.625, 1.343, 8.318], [3.629, 8.592, 5.974], [8.906, 4.917, 9.714], [6.535, 8.962, 5.97], [9.963, 1.967, 6.392], [4.356, 5.309, 8.234], [1.92, 2.132, 12.496], [9.2, 5.596, 5.295], [1.616, 2.806, 10.976], [3.097, 10.455, 10.077], [5.062, 8.197, 11.544], [9.899, 10.081, 9.314], [1.372, 5.433, 5.342], [4.016, 4.548, 5.223], [2.956, 5.472, 7.435], [5.168, 4.098, 7.509], [2.117, 0.875, 7.839], [9.794, 1.52, 12.675], [3.246, 7.139, 5.402], [9.157, 5.873, 8.468], [7.214, 1.269, 12.46], [4.219, 7.422, 24.777], [8.072, 2.587, 17.442], [0.721, 10.236, 24.732], [5.489, 7.97, 16.625], [3.647, 8.747, 20.957], [0.721, 3.616, 23.242], [4.221, 8.868, 23.255], [7.04, 8.333, 15.188], [5.973, 5.031, 22.761], [2.539, 4.976, 20.631], [0.733, 1.093, 20.858], [7.662, 3.84, 21.007], [4.22, 3.615, 23.244], [1.673, 5.584, 16.529], [6.507, 4.412, 18.824], [5.972, 10.281, 22.771], [0.72, 4.982, 24.717], [7.718, 10.235, 24.732], [7.723, 4.982, 24.717], [2.471, 5.03, 22.761], [9.165, 1.625, 19.587], [9.965, 7.009, 17.672], [2.422, 10.402, 20.61], [7.718, 2.178, 24.773], [5.858, 1.874, 14.897], [7.718, 7.422, 24.776], [4.533, 9.69, 16.223], [5.969, 6.278, 24.347], [0.604, 5.545, 18.21], [4.218, 2.176, 24.775], [0.721, 8.869, 23.258], [0.713, 2.551, 19.465], [9.598, 10.295, 20.738], [2.471, 2.501, 22.96], [9.471, 7.755, 22.966], [7.72, 8.869, 23.256], [9.469, 10.282, 22.776], [6.084, 5.268, 20.672], [5.969, 7.755, 22.964], [2.47, 10.282, 22.773], [9.47, 6.276, 24.347], [9.469, 1.034, 24.356], [2.47, 6.277, 24.347], [0.654, 9.113, 21.071], [7.137, 8.463, 19.459], [0.72, 2.178, 24.772], [8.886, 0.684, 17.577], [5.97, 1.03, 24.354], [6.585, 1.872, 19.592], [8.92, 7.944, 16.341], [7.83, 9.281, 21.16], [2.057, 4.077, 18.874], [4.791, 6.762, 15.108], [0.415, 3.38, 14.222], [3.806, 6.895, 17.304], [9.469, 2.503, 22.962], [4.224, 10.234, 24.729], [9.382, 9.233, 13.578], [4.221, 4.981, 24.718], [4.29, 6.145, 20.222], [7.308, 7.607, 17.548], [6.909, 0.233, 16.868], [3.445, 7.797, 19.25], [9.471, 5.03, 22.76], [5.968, 2.502, 22.961], [7.719, 3.617, 23.243], [2.471, 7.756, 22.965], [2.499, 5.624, 14.028], [4.472, 2.14, 19.702], [2.47, 1.032, 24.355], [5.28, 8.617, 18.688], [0.72, 7.422, 24.776], [4.021, 2.605, 13.755], [7.226, 6.753, 20.332], [0.895, 0.637, 14.453], [7.797, 3.153, 19.173], [0.964, 3.772, 21.119], [9.182, 6.719, 14.731], [0.338, 5.347, 13.286], [2.32, 9.424, 18.614], [1.71, 6.548, 19.606], [4.895, 1.938, 17.667], [8.828, 6.129, 12.076], [7.564, 7.586, 13.344], [9.78, 4.085, 18.847], [1.454, 8.764, 15.214], [0.347, 1.391, 17.583], [3.322, 5.74, 15.634], [8.772, 9.638, 18.877], [5.292, 0.914, 16.288], [1.78, 0.032, 16.7], [4.226, 0.783, 20.938], [0.872, 7.542, 12.901], [9.706, 9.79, 16.378], [0.645, 9.152, 13.636], [3.414, 1.302, 15.541], [4.043, 4.152, 15.714], [2.578, 1.535, 19.154], [1.067, 4.259, 11.406], [4.263, 3.73, 20.962]]}, "structure_after_r2SCAN": {"cell_angstrom": [10.5, 10.5, 30.0], "elements": "O Si Si O Si Si O O O O O O O O Si Si O Si O O Si O Si O O O O O O O O O Si Si Si Si O Si O O O O O O O O O Si Si Si O O Si O Si Si Si O O Si O Si O O O O O O O O Si O O O O Hf O Hf Hf O O Hf O O Hf O O O O O O O O O Hf O O O O Hf Hf O Hf Hf Hf O O Hf O Hf O O Hf Hf Hf O Hf O Hf Hf O Hf O O O O O O O O O O O O Hf O O Hf O O Hf Hf O O Ce O O W O O Ce O O O O Ce O O O W O W Ce O O O W O O O O O", "tags": "0011110101001001111010101000011110000011100111111000010001011110000010012121122121112112222211121212122112222122222112121111111221211112222112121111111111111111111111111111", "positions_angstrom": [[3.792, 8.636, 7.61], [7.759, 6.128, 5.877], [9.846, 1.177, 9.4], [6.096, 9.321, 12.137], [0.161, 8.666, 8.932], [2.353, 9.28, 10.947], [2.529, 9.743, 5.681], [4.249, 4.96, 9.801], [0.84, 8.974, 7.484], [9.671, 7.378, 8.942], [9.82, 1.981, 8.012], [0.315, 0.647, 5.992], [1.351, 8.413, 10.015], [5.934, 2.507, 5.586], [5.158, 8.145, 8.351], [5.992, 0.396, 11.703], [8.47, 3.571, 12.001], [3.17, 1.167, 9.039], [4.575, 0.895, 12.245], [5.305, 6.587, 7.969], [0.54, 1.843, 13.532], [7.894, 6.068, 7.488], [5.317, 4.122, 10.716], [7.062, 10.428, 5.541], [6.015, 2.895, 9.886], [6.581, 5.103, 5.429], [7.075, 1.338, 7.739], [5.059, 8.904, 5.304], [7.426, 7.683, 5.468], [5.259, 8.215, 9.935], [3.479, 8.405, 11.722], [6.196, 0.354, 10.1], [8.166, 4.894, 11.11], [0.003, 4.905, 6.016], [1.467, 10.311, 6.766], [2.9, 5.617, 5.81], [6.392, 8.9, 7.609], [5.436, 4.038, 5.894], [4.681, 3.695, 12.13], [5.688, 6.957, 12.379], [8.547, 1.605, 10.256], [0.161, 3.307, 5.863], [8.515, 2.015, 5.69], [6.6, 5.1, 10.914], [1.459, 9.918, 12.157], [0.577, 1.706, 10.276], [2.872, 2.504, 9.964], [8.488, 1.961, 11.832], [6.069, 1.539, 9.002], [7.073, 1.446, 6.12], [10.377, 5.223, 7.615], [4.625, 1.343, 8.318], [3.629, 8.592, 5.974], [8.863, 4.863, 9.665], [6.535, 8.962, 5.97], [9.963, 1.967, 6.392], [4.356, 5.309, 8.234], [1.876, 2.055, 12.511], [9.2, 5.596, 5.295], [1.599, 2.734, 10.988], [3.087, 10.394, 10.045], [5.061, 8.148, 11.537], [9.873, 10.055, 9.3], [1.372, 5.433, 5.342], [4.016, 4.548, 5.223], [2.956, 5.472, 7.435], [5.168, 4.098, 7.509], [2.117, 0.875, 7.839], [9.757, 1.431, 12.64], [3.246, 7.139, 5.402], [9.157, 5.873, 8.468], [7.172, 1.247, 12.406], [4.055, 6.945, 24.671], [7.92, 2.14, 17.326], [0.558, 9.759, 24.626], [5.405, 7.601, 16.53], [3.484, 8.291, 20.855], [0.557, 3.139, 23.136], [4.058, 8.391, 23.149], [6.989, 7.992, 15.104], [5.809, 4.554, 22.654], [2.405, 4.518, 20.542], [0.582, 0.644, 20.76], [7.512, 3.376, 20.883], [4.056, 3.138, 23.138], [1.583, 5.209, 16.462], [6.376, 3.996, 18.695], [5.809, 9.804, 22.664], [0.556, 4.505, 24.611], [7.555, 9.758, 24.625], [7.559, 4.506, 24.611], [2.307, 4.553, 22.655], [9.009, 1.165, 19.473], [9.871, 6.574, 17.6], [2.255, 9.949, 20.528], [7.554, 1.701, 24.667], [5.834, 1.52, 14.826], [7.554, 6.946, 24.67], [4.421, 9.308, 16.064], [5.806, 5.801, 24.241], [0.478, 5.087, 18.137], [4.055, 1.699, 24.669], [0.557, 8.392, 23.151], [0.544, 2.113, 19.392], [9.44, 9.837, 20.643], [2.308, 2.024, 22.854], [9.307, 7.278, 22.859], [7.557, 8.392, 23.15], [9.306, 9.805, 22.669], [5.936, 4.818, 20.583], [5.806, 7.278, 22.858], [2.306, 9.805, 22.667], [9.306, 5.799, 24.241], [9.305, 0.557, 24.25], [2.306, 5.8, 24.241], [0.498, 8.658, 20.941], [7.008, 8.008, 19.362], [0.557, 1.701, 24.666], [8.775, 0.264, 17.485], [5.806, 0.553, 24.248], [6.423, 1.432, 19.464], [8.838, 7.569, 16.327], [7.677, 8.824, 21.043], [1.902, 3.617, 18.774], [4.765, 6.342, 15.06], [0.326, 3.293, 14.199], [3.695, 6.525, 17.202], [9.306, 2.026, 22.855], [4.061, 9.757, 24.623], [9.336, 9.154, 13.46], [4.058, 4.504, 24.611], [4.152, 5.693, 20.112], [7.184, 7.153, 17.445], [6.796, -0.247, 16.781], [3.319, 7.343, 19.172], [9.307, 4.553, 22.654], [5.805, 2.025, 22.855], [7.555, 3.14, 23.136], [2.307, 7.279, 22.859], [2.403, 5.52, 13.977], [4.342, 1.67, 19.611], [2.306, 0.556, 24.249], [5.153, 8.19, 18.589], [0.557, 6.945, 24.67], [4.034, 2.34, 13.701], [7.067, 6.298, 20.233], [0.808, 0.541, 14.451], [7.643, 2.734, 19.056], [0.811, 3.326, 21.01], [9.235, 6.522, 14.621], [0.292, 5.288, 13.265], [2.206, 8.991, 18.485], [1.589, 6.093, 19.505], [4.7, 1.432, 17.55], [8.837, 6.079, 11.982], [7.62, 7.533, 13.227], [9.601, 3.64, 18.747], [1.46, 8.66, 15.153], [0.22, 1.019, 17.479], [3.231, 5.42, 15.585], [8.647, 9.174, 18.748], [5.238, 0.495, 16.164], [1.81, -0.2, 16.732], [4.049, 0.342, 20.852], [0.83, 7.48, 12.847], [9.598, 9.399, 16.271], [0.61, 9.083, 13.61], [3.394, 0.952, 15.336], [3.877, 3.783, 15.589], [2.421, 1.056, 19.004], [1.031, 4.181, 11.4], [4.114, 3.267, 20.834]]}, "run_times": ["melt and quench of 2 cells with the learned potential PET-MAD, 64 runs (172 atoms): 3,196 to 5,453 s each on 4 vCPUs (AMD EPYC).", "r²SCAN relaxation, 128 runs (172 atoms): 432 to 8,788 s each on 16 vCPUs (AMD EPYC, Intel Xeon).", "HSE06 single point, 4 runs (172 atoms): 599 to 1,943 s each on 16 vCPUs (AMD EPYC, Intel Xeon)."]}